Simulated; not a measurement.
{"formula": "Y4Se3S2", "space_group": "C2/m", "property": "electric field gradients and quadrupole couplings", "method": {"name": "r²SCAN+rVV10", "program": "dft", "known_error": "In our tests on 74 crystals, 83 quadrupole couplings of various elements lay typically 10% from the measured ones, and within 25% four times in five, though small ones can be far off."}, "notes": ["The gradients are for atoms at rest. Vzz is the tensor's principal value of largest size. A coupling is the size of eQVzz/h, for the isotope's tabulated quadrupole moment Q (Stone, IAEA, INDC(NDS)-0833, 2021). A site's number counts its element's sites in the structure's order."], "caution": "Some of these results are doubtful; see the notes after them.", "structure": {"cell": {"a": 13.355, "b": 4.028, "c": 9.906, "beta": 121.43}, "sites": [["Y", "4i", 0.2072, 0, 0.3132], ["Y", "4i", 0.4055, 0, 0.1073], ["Se", "2a", 0, 0, 0], ["Se", "4i", 0.1928, 0, 0.7913], ["S", "4i", 0.3916, 0, 0.6096]], "relaxed_in": "r²SCAN+rVV10", "starting_structure": "a calculated one from the Alexandria database"}, "values": {"sites": {"Y1": {"Vzz_1e21_V_per_m2": -1.03, "asymmetry": 0.2}, "Y2": {"Vzz_1e21_V_per_m2": -2.89, "asymmetry": 0.02}, "Se1": {"Vzz_1e21_V_per_m2": 0.73, "asymmetry": 0.32}, "Se2": {"Vzz_1e21_V_per_m2": -1.68, "asymmetry": 0.5}, "S": {"Vzz_1e21_V_per_m2": 0.34, "asymmetry": 0.72, "Vzz_axis": "towards a neighbouring Y", "isotope": "33S", "quadrupole_coupling_size_MHz": 0.577, "highest_NQR_line_MHz": 0.312}}}, "ground_state": {"method": "r²SCAN+rVV10", "program": "dft", "energy_above_hull_meV_per_atom": 36, "magnetic_order": "none"}, "notes_on_the_results": {"notes": ["By Löwdin's projections, S's p orbital along the axis of Vzz holds 1.57 electrons, and the two across it 1.60 each on average. These counts move charge from anions to cations, so they compare only between sites with like neighbours, and to about 0.03 electron. In our tests an imbalance of under 0.2 electron followed the gradient poorly.", "At Y1, Y2, Se1 and Se2, a coarser mesh of k-points may change the gradient by up to a quarter, or by 0.04 × 10²¹ V/m² where it is small."]}, "run_times": {"this_property": ["r²SCAN+rVV10 single point with electric field gradients, 2 runs (9 atoms): 21 s (864 k-points) and 34 s (1,701 k-points) on 16 vCPUs (AMD EPYC).", "r²SCAN+rVV10 single point (9 atoms, 400 k-points): 16 s on 16 vCPUs (AMD EPYC).", "Together these used 19 vCPU-minutes."]}}